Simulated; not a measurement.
{"formula": "Ba2CeRhO6", "space_group": "Fm-3m", "property": "relaxed structure and formation energy", "method": {"name": "r²SCAN", "program": "dft", "known_error": "On oxides and halides in our tests, it missed measured formation enthalpies by 0.07 eV per atom and volumes by 1% on average. Its competing phases and elements may have used any of our builds. Put on one zero, their energies agreed within 0.13 meV per atom in nine of ten, but about one magnetic run in fifty ended in another state."}, "notes": ["A learned potential took the relaxation's first steps, and DFT finished it. No distortion of lower symmetry was looked for, except any that an order of spins or orbitals brings, so the crystal may be unstable against one.", "The hull is built from a list of measured and predicted phases of these elements, in the same method. Most of those were relaxed by a learned potential and then loosely by DFT, which in a few left the potential's cell as it was.", "In our tests the cohesive energies of 22 transition metals missed by 0.4 eV per atom on average, and a compound carries its elements' errors in proportion.", "The states at the Fermi level are averaged over about 0.1 eV.", "The formation energy is relative to bcc Ba, fcc Ce, fcc Rh and O₂ molecules.", "Our list of phases has no other structure of this formula, so none was compared.", "r²SCAN leaves the 4f electron of trivalent Ce at the Fermi level, which can make an insulator a metal. A partly filled 4f shell has several states in r²SCAN, and a calculation can end in one that is up to 0.1 eV per atom above the lowest.", "Without a U, r²SCAN can turn an insulating oxide or halide with moments into a metal.", "The calculation leaves out spin–orbit coupling, which is strong on Rh, and can change or remove the moments, and with them the order and any gap.", "r²SCAN can give a metal moments that are too large, or that the real one lacks, and can choose the wrong order."], "caution": "Some of these results are doubtful; see the notes after them.", "values": {"formation_energy_eV_per_atom": -2.667, "energy_above_hull_meV_per_atom": 0, "cohesive_energy_eV_per_atom": 5.72, "band_gap_eV": 0.0, "states_at_fermi_level_per_eV_per_atom": 0.42, "unenhanced_sommerfeld_coefficient_mJ_per_K2_per_mol_of_atoms": 1.0, "density_g_per_cm3": 6.86, "volume_Å3_per_atom": 14.86, "magnetic_order": "ferromagnetic", "kind_of_order_is_decided_in_this_method": true, "net_moment_μB_per_formula_unit": 1.0, "dimensions_of_bonding": 3, "is_polar": false, "nearest_neighbours_Å": {"Rh–O": 1.99, "Ce–O": 2.21, "Ba–O": 2.97}, "neighbours": {"Ba": "12 O at 2.97 Å [BaO₁₂ cuboctahedron]", "Ce": "6 O at 2.21 Å [CeO₆ octahedron]", "Rh": "6 O at 1.99 Å [RhO₆ octahedron]", "O": "1 Rh at 1.99 Å, 1 Ce at 2.21 Å and 4 Ba at 2.97 Å"}, "shortest_distances_of_other_pairs_Å": {"Ba–Ce": 3.64, "Ba–Rh": 3.64}, "lowest_mixture_of_other_formulas": [{"formula": "Ba4CeRh3O12", "space_group": "C2/m", "share_of_atoms": 0.667, "formation_energy_eV_per_atom": -2.28, "structure_is_by_analogy": true}, {"formula": "BaCeO3", "space_group": "Pnma", "share_of_atoms": 0.333, "formation_energy_eV_per_atom": -3.428, "structure_is_from": "the Materials Project"}], "energy_above_that_mixture_meV_per_atom": -4}, "structure": {"cell": {"a": 8.408}, "sites": [["Ba", "8c", 0.25, 0.25, 0.25], ["Ce", "4a", 0, 0, 0], ["Rh", "4b", 0.5, 0.5, 0.5], ["O", "24e", 0.263, 0, 0]], "relaxed_in": "r²SCAN", "before_relaxation": {"source": "a calculated one from the Alexandria database", "space_group": "Fm-3m", "cell": {"a": 8.495}, "sites": [["Ba", "8c", 0.25, 0.25, 0.25], ["Ce", "4a", 0, 0, 0], ["Rh", "4b", 0.5, 0.5, 0.5], ["O", "24e", 0.2618, 0, 0]]}}, "notes_on_the_results": {"notes": ["Through its 12 O, Ba shares faces with 6 Ba, 4 Ce and 4 Rh, and corners with 12 Ba. Through its 6 O, Ce shares faces with 8 Ba, and corners with 6 Rh. Through its 6 O, Rh shares faces with 8 Ba, and corners with 6 Ce.", "The relaxed crystal is itself among the listed phases, one from Alexandria.", "The Rh ions lie on a symmetry axis and, by a rough count from the net moment, may have their d level partly filled. Uniform strains that split it led to no clearly lower state, but no run started from a Jahn–Teller distortion that alternates from ion to ion. So r²SCAN could have missed a gap that needs such a distortion, or an order of the orbitals or charges."]}, "run_times": {"relaxation_and_ground_state": ["The learned potential PET-MAD, first guess at the structure, which DFT may not use (10 atoms): 16 s on 4 vCPUs (AMD EPYC).", "r²SCAN single point, 11 runs (10 atoms): from 7 s (6×6×6 k-mesh, light settings) to 45 s (1,024 k-points, spin-polarised) on 4 vCPUs (Intel Xeon), summing to 2.6 min.", "r²SCAN single point, 4 runs (spin-polarised): from 11 s (20 atoms, 108 k-points, light settings) to 75 s (40 atoms, 256 k-points) on 16 vCPUs (Intel Xeon), summing to 2.0 min.", "r²SCAN relaxation (10 atoms, 7×7×7 k-mesh, spin-polarised, 5 steps): 13 s on 16 vCPUs (Intel Xeon).", "r²SCAN single point (20 atoms, 108 k-points, spin-polarised, light settings): 55 s on 4 vCPUs (Intel Xeon).", "r²SCAN single point with band energies, 2 runs (10 atoms, 1,024 k-points, spin-polarised): 11 s (bands at 20 k-points) and 23 s (bands at 68 k-points) on 16 vCPUs (Intel Xeon).", "Together these used 60 vCPU-minutes."]}}